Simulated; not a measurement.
{"formula": "GdSiI", "space_group": "P-3m1", "property": "orbital make-up of the electronic states", "method": {"name": "r²SCAN+rVV10, with Löwdin's projections of the states", "program": "our DFT code", "known_error": "In our tests on 61 crystals, our DFT code and VASP agreed within 0.05 eV on a centre and 1 point on a share nine times in ten, but another choice of orbitals often changes a share by 10 to 60% of itself, and typically moves a centre by 0.1 eV, or by 0.3 for an early metal's d and 0.7 for a metal's p."}, "notes": ["Our DFT code projects the states on free atoms' orbitals, made orthogonal by Löwdin's method, and our own script averages over energy, so counts and shares are approximate.", "A shell's centre is the mean energy of the middle 80% of its filled states, over all its element's atoms, and its marks are the means around their 10% and 90% points. Its count includes its share of the bonds, so a formally empty shell has one too.", "r²SCAN puts Gd's filled 4f states about 3 eV too high, and its empty ones too low.", "Energies are from the Fermi level, and states are counted down to −12 eV, or −17 for Gd 5d, Si 3p and I 5p. A shell may have gaps between its marks, so its centre is a mean and needn't be a level. Weight in a distant band can pull a mark far out, and the centre too.", "Densities of states are of both spins, and are converged to about 5%, except beside narrow peaks and in dips. Those at the Fermi level are averaged over about 0.1 eV, so beside a steep edge they take in its tail.", "The rest of the states lies in shells that aren't named, such as most elements' outer s, or in no orbital, as between the atoms. Most metals' empty p shells aren't projected on, so their neighbours' counts and shares take in part of that weight.", "The d shell of Gd is wide enough to take in part of the neighbours' states, so its weight in the filled states and at the Fermi level can be too high.", "These states are calculated without spin–orbit coupling, which would split Gd 4f and I 5p.", "The remaining notes are on the crystal's structure and ground state.", "Without a U, r²SCAN+rVV10 can turn an insulating oxide or halide with moments into a metal."], "caution": "The crystal's structure or ground state is in some doubt; see the notes after the results.", "values": {"filled_shells": {"Gd 5d": {"electrons_per_atom": 2.2, "centre_eV": null, "lower_mark_eV": null, "upper_mark_eV": -0.6}, "Gd 4f": {"electrons_per_atom": 7.1, "centre_eV": -5.63, "lower_mark_eV": -5.7, "upper_mark_eV": -5.5}, "Si 3p": {"electrons_per_atom": 2.9, "centre_eV": null, "lower_mark_eV": null, "upper_mark_eV": -1.2}, "I 5p": {"electrons_per_atom": 5.2, "centre_eV": -3.87, "lower_mark_eV": -5.0, "upper_mark_eV": -2.8}}, "states_at_the_fermi_level_per_eV_per_atom": 0.26, "mean_states_per_eV_per_atom_in_ranges_from_the_fermi_level": {"−1.5 to 0 eV": 0.29, "−0.3 to 0 eV": 0.2, "0 to 0.3 eV": 0.24, "0 to 1.5 eV": 1.29}, "shares_at_the_fermi_level_percent": {"Gd 5d": 48, "Si 3p": 26, "I 5p": 7, "Gd 4f": 7, "the rest": 12}, "states_at_the_fermi_level_per_eV_per_atom_of_its_element": {"Gd 5d": 0.37, "Gd 4f": 0.052, "Si 3p": 0.2, "I 5p": 0.057}}, "structure": {"cell": {"a": 4.108, "c": 11.402}, "sites": [["Gd", "2c", 0, 0, 0.1675], ["Si", "2d", "1/3", "2/3", 0.0077], ["I", "2d", "1/3", "2/3", 0.6513]], "relaxed_in": "r²SCAN+rVV10", "starting_structure": "a calculated one, made by putting other elements into a structure from the Materials Project or the Crystallography Open Database and relaxing it with the learned potential PET-OMat"}, "ground_state": {"method": "r²SCAN+rVV10", "program": "our DFT code", "energy_above_hull_meV_per_atom": 0, "magnetic_order": "antiferromagnetic"}, "notes_on_the_results": {"notes": ["Part of Gd 5d lies far down, among the s bands, which pull its lower mark down to −9.3 eV, and can pull its centre too, which comes out at −3.17 eV, so neither is given as a value.", "Part of Si 3p lies far down, among the s bands, which pull its lower mark down to −8.4 eV, and can pull its centre too, which comes out at −4.08 eV, so neither is given as a value.", "Within 1.5 eV of the Fermi level the density of states, per eV and atom and averaged over about 0.1 eV, is highest (6.88) at +1.45 eV. Within 1.5 eV of the Fermi level it is lowest (0.17) at −0.20 eV.", "The remaining notes are on the crystal's structure and ground state.", "r²SCAN+rVV10 can choose the wrong magnetic order in a metal."]}, "run_times": {"this_property": ["Our DFT code, r²SCAN+rVV10 single point with density of states (6 atoms, 300 k-points, 1,944-point k-mesh for the density of states, spin-polarised): 35 s on 16 vCPUs (AMD EPYC)."]}}